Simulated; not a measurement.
{"formula": "HgBeSe2", "space_group": "Pna2_1", "property": "point defect", "of": {"defect": "Hg vacancy"}, "method": {"name": "r²SCAN supercell at one k-point, searched from several starting structures in PBEsol, corrected for its size, and set against HSE06's band edges", "program": "VASP 6.6.1, with our DFT code for the band edges and the permittivity, and pydefect 0.10.1 for the correction", "known_error": "This sort of defect wasn't checked systematically, but donors' levels deeper than 0.1 eV were 0.4 eV from measured ones on average, and anion vacancies' 0.6 eV, and localised holes were up to 0.8 eV too deep; formation energies were 0.5 eV off for Schottky and Frenkel pairs, nearly all in halides, and a like calculation of neutral oxygen vacancies was 0.8 eV off."}, "notes": ["Charges from +4 to −2 were calculated, in a supercell of 48 atoms whose images lie 9.5 Å apart. There, at one mean-value k-point, away from Γ, VASP relaxed 38 defect structures with PBEsol, and then, with r²SCAN, the best at each charge that the defect held. A relaxation stops, often at its first step in the second functional, once it is predicted to gain under 4 meV more in the first or 8 meV in the second, and that gain is counted. One that runs out of steps may have up to 50 meV left. The size correction (after Kumagai and Oba) uses a static permittivity of 13.3 to 14.6 by axis.", "At a charge of 0 or above, the vacancy's holes can bond the anions around it in many ways. So further starting structures brought those anions together, or moved one towards the empty site. The most promising new structures, if any, were also relaxed in r²SCAN, and count where it finds them clearly lower. A still lower one isn't ruled out.", "The remaining notes are on the crystal's structure and ground state.", "The gap in r²SCAN is typically 20 to 30% too narrow, by our tests.", "With spin–orbit coupling a gap in r²SCAN is usually too narrow, so it needn't be nearer the real one than the gap without."], "caution": "Some of these results are doubtful; see the notes after them.", "values": {"host_band_gap_eV": 1.92, "stable_charges": [2, 0, -1, -2], "further_charges_may_be_stable": true, "transition_levels": [{"charges": "+2/0", "above_valence_band_eV": 0.32, "below_conduction_band_eV": 1.6}, {"charges": "0/-1", "above_valence_band_eV": null, "below_conduction_band_eV": null}, {"charges": "-1/-2", "above_valence_band_eV": 0.68, "below_conduction_band_eV": 1.24, "kind": "hole localised at the defect"}], "formation_energy_with_fermi_level_at_valence_band_top_eV": {"+2": 1.09, "0": 1.73, "-1": 2.14, "-2": 2.82}, "formation_energy_with_fermi_level_in_mid_gap_eV": 0.91, "growth_for_these_energies": {"favours_the_defect": "most", "chemical_potentials_from_elements_at_0_K_eV": {"Hg": -0.52}, "in_equilibrium_with": ["the phases into which the crystal would decompose, in its place", "elemental Se", "solid HgSe from the Materials Project"]}, "opposite_growth": {"chemical_potentials_from_elements_at_0_K_eV": {"Hg": 0.0}, "in_equilibrium_with": ["the phases into which the crystal would decompose, in its place", "elemental Hg"], "adds_to_formation_energy_eV": 0.52}, "unpaired_electrons": {"+2": 0, "0": 0, "-1": 1, "-2": 0}, "capture_of_a_carrier": {"charge_before": -1, "captures": "electron", "zero_phonon_line_eV": 1.24, "relaxation_energy_eV": 0.34, "mean_phonon_energy_meV": 39, "huang_rhys_factor": null, "classical_barrier_to_nonradiative_capture_eV": 0.6, "emission_peak_if_radiative_eV": 0.9, "emission_width_at_300_K_eV": 0.34}}, "structure": {"cell": {"a": 6.797, "b": 8.027, "c": 6.567}, "sites": [["Hg", "4a", 0.0879, 0.1249, 0], ["Be", "4a", 0.0712, 0.6256, 0.0068], ["Se", "4a", 0.0536, 0.5962, 0.6653], ["Se", "4a", 0.1103, 0.1527, 0.5978]], "relaxed_in": "r²SCAN", "starting_structure": "a calculated one from the Alexandria database"}, "ground_state": {"method": "r²SCAN", "program": "our DFT code", "energy_above_hull_meV_per_atom": 30, "magnetic_order": "none"}, "notes_on_the_results": {"notes": ["Aligned by the mean electrostatic potential, HSE06's valence-band top lies 0.29 eV below r²SCAN's, and its conduction-band bottom 0.18 eV above r²SCAN's, whose gap is 1.45 eV with the supercell's settings. These values leave out spin–orbit coupling, which narrows the ground state's gap by 0.10 eV. Unless it is said below, a deep level stays put while those edges move, so its depth changes by that edge's shift.", "The level (+2/0) takes more than one electron at once, and there the charge +1 lies at most 0.32 eV higher (which is what a free hole adds to the charge of 0), so the size of any negative U isn't known. The level (0/−1) isn't settled, since if the localised hole comes out too deep, it comes out too near the valence band. The crossing (0/−2) doesn't depend on that, and lies 0.55 eV above the valence-band top. At the level (−1/−2) the hole is localised on a single Se (one with 2 Be and 1 Hg neighbours). Its energy is taken from the orbital that it empties, in the distorted cell with that orbital filled, since r²SCAN would spread it out, and moves with the valence-band top from r²SCAN to HSE06.", "At a charge of −2, its 4 nearest Se (at first 2.66 to 2.68 Å away) move about 0.15 Å inwards. At a charge of 0, one Se atom nearby moves 1.2 Å towards the site, and then has 1 Be at 2.31 Å, 1 Se at 2.42 Å and 1 Hg at 2.71 Å, while one other Se atom moves 0.7 Å towards the site. At a charge of +2, one Se atom nearby moves 3.1 Å, into the empty site, and then has 3 Se at 2.49 to 2.71 Å. At a charge of −1 the defect has the localised hole. 53% of its orbital is on one Se, with 19% in all on two more Se nearby. The first Se's 2 bonds to Be, of 2.20 Å, lengthen by between 0.05 and 0.08 Å, and its bond to Hg, of 2.59 Å, lengthens by 0.10 Å. The Se moves 0.21 Å relative to those neighbours.", "These energies put the crystal 30 meV per atom above its competing phases of other formulas, so it is taken as level with them, which narrows the chemical potentials' range or fixes them.", "At a charge of −1 the defect can capture an electron from the conduction-band bottom, which frees 1.24 eV. The atoms then move, by 4.8 amu^½ Å in mass-weighted distance, and give 0.34 eV to phonons, so the emission peaks at 0.90 eV. Of that relaxation, 0.10 eV is the correction for the cell's size, mostly for the ions' polarisation beyond it. The motion and its forces are only those within the cell. By the forces that set off that motion, the phonons' mean energy is 39 meV, and so the Huang–Rhys factor is 8.6. That makes the band 0.27 eV wide at half its height in the cold, and 0.34 eV at 300 K. The two states' parabolas cross 0.60 eV up, which is the classical barrier to capture without light. Any error in HSE06's gap passes into these energies. Stiff modes rule the phonons' mean energy, and far softer ones the atoms' motion, so that Huang–Rhys factor can't be trusted. In our tests in GaN, this method's emission peaks were 0.15 to 0.9 eV too low.", "These numbers aren't settled, and are only for information. Counted from the valence-band top, the runs put the level (0/−1) at 0.41 eV.", "With the Fermi level less than 0.51 eV below the conduction-band bottom its energy is below zero, so it would form until it had pushed the Fermi level back.", "The charge −1 is stable by only 0.13 eV, which is within this method's error, so it may not be stable at all. At a charge of +2 it has in effect become Se on Hg's site beside a vacancy of Se. No barrier to that change was calculated, so a plain vacancy may persist, with other levels. Only the nearest neighbours are listed, so longer bonds may be left out."]}, "run_times": {"this_property": ["Our DFT code, r²SCAN single point (16 atoms, 36 k-points): 16 s on 4 vCPUs (AMD EPYC).", "Our DFT code, HSE06 single point (16 atoms, 54 k-points): 5.3 min on 16 vCPUs (Intel Xeon).", "Our DFT code, r²SCAN single point with band energies (16 atoms, 54 k-points, bands at 4 k-points): 27 s on 4 vCPUs (AMD EPYC).", "Our DFT code, r²SCAN DFPT Γ-point phonons, permittivity and Born charges with their ground state (16 atoms, 72 k-points, further k-points of its own for the field's response): 3.0 min on 16 vCPUs (AMD EPYC).", "pydefect, finite-size charge corrections, 37 runs: 2 to 4 s each on 4 vCPUs, summing to 82 s.", "Its runs, timed or not, include those on the perfect crystal, and any on an element, but not those behind its hull of competing phases."]}}